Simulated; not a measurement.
{"formula": "FePd3Pt2", "space_group": "P2_1/m", "property": "orbital make-up of the electronic states", "method": {"name": "r²SCAN, with Löwdin's projections of the states", "program": "our DFT code", "known_error": "In our tests on 61 crystals, our DFT code and VASP agreed within 0.05 eV on a centre and 1 point on a share nine times in ten, but another choice of orbitals often changes a share by 10 to 60% of itself, and typically moves a centre by 0.1 eV, or by 0.3 for an early metal's d and 0.7 for a metal's p."}, "notes": ["Our DFT code projects the states on free atoms' orbitals, made orthogonal by Löwdin's method, and our own script averages over energy, so counts and shares are approximate.", "A shell's centre is the mean energy of the middle 80% of its filled states, over all its element's atoms, and its marks are the means around their 10% and 90% points. Its count includes its share of the bonds, so a formally empty shell has one too.", "Energies are from the Fermi level, and states are counted down to −12 eV. A shell may have gaps between its marks, so its centre is a mean and needn't be a level. Weight in a distant band can pull a mark far out, and the centre too.", "Densities of states are of both spins, and are converged to about 5%, except beside narrow peaks and in dips. Those at the Fermi level are averaged over about 0.1 eV, so beside a steep edge they take in its tail.", "The rest of the states lies in shells that aren't named, such as most elements' outer s, or in no orbital, as between the atoms. Most metals' empty p shells aren't projected on, so their neighbours' counts and shares take in part of that weight.", "These states are calculated without spin–orbit coupling, which would split Pt 5d.", "The remaining notes are on the crystal's structure and ground state.", "r²SCAN puts the magnetic metals Cr, Fe and Co too low in energy beside many of their compounds, so one that has been made can seem unstable, most of all where that element is among its competing phases.", "r²SCAN can give a metal moments that are too large, or that the real one lacks, and can choose the wrong order."], "values": {"filled_shells": {"Fe 3d": {"electrons_per_atom": 6.4, "centre_eV": -3.79, "lower_mark_eV": -5.6, "upper_mark_eV": -1.1}, "Pd 4d": {"electrons_per_atom": 9.3, "centre_eV": -2.79, "lower_mark_eV": -5.1, "upper_mark_eV": -0.7}, "Pt 5d": {"electrons_per_atom": 9.0, "centre_eV": -3.29, "lower_mark_eV": -5.7, "upper_mark_eV": -0.7}}, "states_at_the_fermi_level_per_eV_per_atom": 0.78, "mean_states_per_eV_per_atom_in_ranges_from_the_fermi_level": {"−1.5 to 0 eV": 1.35, "−0.3 to 0 eV": 0.95, "0 to 0.3 eV": 0.67, "0 to 1.5 eV": 0.7}, "shares_at_the_fermi_level_percent": {"Pd 4d": 46, "Pt 5d": 29, "Fe 3d": 14, "the rest": 12}, "states_at_the_fermi_level_per_eV_per_atom_of_its_element": {"Fe 3d": 0.63, "Pd 4d": 0.72, "Pt 5d": 0.67}}, "structure": {"cell": {"a": 7.701, "b": 2.754, "c": 8.319, "beta": 89.96}, "sites": [["Fe", "2e", 0.1271, 0.25, 0.2485], ["Pd", "2e", 0.1184, 0.25, 0.916], ["Pd", "2e", 0.6262, 0.25, 0.2509], ["Pd", "2e", 0.6347, 0.25, 0.5845], ["Pt", "2e", 0.1153, 0.25, 0.589], ["Pt", "2e", 0.6325, 0.25, 0.9109]], "relaxed_in": "r²SCAN", "starting_structure": "a calculated one from the Alexandria database"}, "ground_state": {"method": "r²SCAN", "program": "our DFT code", "energy_above_hull_meV_per_atom": 28, "magnetic_order": "ferromagnetic"}, "notes_on_the_results": {"notes": ["Within 1.5 eV of the Fermi level the density of states, per eV and atom and averaged over about 0.1 eV, is highest (1.56) at −0.75 eV. Within 1.5 eV of the Fermi level it is lowest (0.49) at the upper end of that range.", "The remaining notes are on the crystal's structure and ground state.", "The crystal lies 28 meV per atom above another structure of this formula, one built by analogy with a form of Pd₃Pt₂Sb, in space group Cmmm."]}, "run_times": {"this_property": ["Our DFT code, r²SCAN single point with density of states (12 atoms, 325 k-points, 1,728-point k-mesh for the density of states, spin-polarised): 4.9 min on 16 vCPUs (Intel Xeon)."]}}